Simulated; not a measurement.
{"formula": "CeTh3N4", "space_group": "Cmmm", "property": "plasma frequency and Fermi velocity", "method": {"name": "r²SCAN", "program": "The DFT code and BoltzTraP2 26.3.1", "known_error": "In our tests on 28 metals, its plasma frequencies missed the measured ones by 13% in the median and were mostly too high, most of all in the magnets Fe and FeSn, at 1.7 and 2.6 times the measured."}, "notes": ["BoltzTraP2 interpolated the bands from 13824 irreducible k-points. The sums over the Fermi surface are at 300 K, without spin–orbit coupling. The plasma frequency is Drude's, unscreened. All electrons are taken to have one mean free path λ, which isn't calculated. Correlations that make electrons heavier are left out.", "These are the figures of the magnetic order that is given, and can change much with that order.", "Where Ce's 4f states lie at the Fermi level, their correlation can make the real velocity and plasma frequency far lower.", "The remaining notes are on the crystal's structure and ground state.", "r²SCAN leaves the 4f electron of trivalent Ce at the Fermi level, which can make an insulator a metal. A partly filled 4f shell has several states in r²SCAN, and a calculation can end in one that is up to 0.1 eV per atom above the lowest.", "r²SCAN can give a metal moments that are too large, or that the real one lacks, and can choose the wrong order."], "caution": "Some of these results are doubtful; see the notes after them.", "values": {"plasma_frequency_eV": 4.21, "rms_fermi_velocity_1e5_m_per_s": 4.87, "resistivity_times_mean_free_path_1e-16_ohm_m2": 15.4, "lowest_plasma_frequency_eV": 4.09, "highest_plasma_frequency_eV": 4.29, "resistivity_times_mean_free_path_along_best_axis_1e-16_ohm_m2": 14.7, "resistivity_times_mean_free_path_along_worst_axis_1e-16_ohm_m2": 16.2}, "structure": {"cell": {"a": 7.287, "b": 10.312, "c": 3.652}, "sites": [["Ce", "2a", 0, 0, 0], ["Th", "2b", 0.5, 0, 0], ["Th", "4f", 0.25, 0.25, 0.5], ["N", "4h", 0.2554, 0, 0.5], ["N", "4i", 0, 0.2524, 0]], "relaxed_in": "r²SCAN", "starting_structure": "a calculated one from the Alexandria database"}, "ground_state": {"method": "r²SCAN", "program": "dft", "energy_above_hull_meV_per_atom": 1, "magnetic_order": "antiferromagnetic"}, "notes_on_the_results": {"notes": ["The plasma frequency is 4.29 eV along a, 4.24 along b and 4.09 along c, with a root mean square of 4.21. On their own k-mesh, these sums have 0.49 states per eV and atom at the Fermi level.", "The resistivity times λ is 14.7 × 10⁻¹⁶ Ω m² along a, 15.3 along b and 16.2 along c, with a harmonic mean of 15.4.", "These figures aren't quite converged: between the two densest k-meshes that were used, the lowest, the middle and the highest plasma frequency differ by 0.12, 0.14 and 0.12 eV, and their root mean square by 3%."]}, "run_times": {"this_property": ["r²SCAN single point with band energies, 49 runs (16 atoms, 7×7×7 k-mesh, spin-polarised): from 23 s (bands at 298 k-points) to 6.1 min (bands at 601 k-points) on 16 vCPUs, summing to 88 min.", "BoltzTraP2, band interpolation and Boltzmann transport, 5 runs (16 atoms): from 7 s (16 bands, 58 irreducible k-points) to 31 s (16 bands, 2,197 irreducible k-points) on 4 vCPUs, summing to 70 s.", "BoltzTraP2, band interpolation and Boltzmann transport, 2 runs (16 atoms, 16 bands): 2.0 min (6,346 irreducible k-points) and 12 min (13,824 irreducible k-points) on 32 vCPUs.", "Together these used 31 vCPU-hours."]}}